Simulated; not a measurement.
{"formula": "Ni5In3", "space_group": "Cmmm", "property": "orbital make-up of the electronic states", "method": {"name": "r²SCAN, with Löwdin's projections of the states", "program": "our DFT code", "known_error": "In our tests on 61 crystals, our DFT code and VASP agreed within 0.05 eV on a centre and 1 point on a share nine times in ten, but another choice of orbitals often changes a share by 10 to 60% of itself, and typically moves a centre by 0.1 eV, or by 0.3 for an early metal's d and 0.7 for a metal's p."}, "notes": ["Our DFT code projects the states on free atoms' orbitals, made orthogonal by Löwdin's method, and our own script averages over energy, so counts and shares are approximate.", "A shell's centre is the mean energy of the middle 80% of its filled states, over all its element's atoms, and its marks are the means around their 10% and 90% points. Its count includes its share of the bonds, so a formally empty shell has one too.", "Energies are from the Fermi level, and states are counted down to −12 eV, or −17 for In 5s and In 5p. A shell may have gaps between its marks, so its centre is a mean and needn't be a level. Weight in a distant band can pull a mark far out, and the centre too.", "Densities of states are of both spins, and are converged to about 5%, except beside narrow peaks and in dips. Those at the Fermi level are averaged over about 0.1 eV, so beside a steep edge they take in its tail.", "The rest of the states lies in shells that aren't named, such as most elements' outer s, or in no orbital, as between the atoms. Most metals' empty p shells aren't projected on, so their neighbours' counts and shares take in part of that weight.", "These states are calculated without spin–orbit coupling, which would split In 5p."], "caution": "The crystal's structure or ground state is in some doubt; see the notes after the results.", "values": {"filled_shells": {"Ni 3d": {"electrons_per_atom": 8.9, "centre_eV": -1.73, "lower_mark_eV": -3.1, "upper_mark_eV": -0.8}, "In 5s": {"electrons_per_atom": 1.2, "centre_eV": -6.63, "lower_mark_eV": -9.6, "upper_mark_eV": -2.9}, "In 5p": {"electrons_per_atom": 2.4, "centre_eV": -4.09, "lower_mark_eV": -8.0, "upper_mark_eV": -1.5}}, "states_at_the_fermi_level_per_eV_per_atom": 0.61, "mean_states_per_eV_per_atom_in_ranges_from_the_fermi_level": {"−1.5 to 0 eV": 1.81, "−0.3 to 0 eV": 0.42, "0 to 0.3 eV": 0.61, "0 to 1.5 eV": 0.39}, "shares_at_the_fermi_level_percent": {"Ni 3d": 74, "In 5p": 18, "In 5s": 2, "the rest": 5}, "states_at_the_fermi_level_per_eV_per_atom_of_its_element": {"Ni 3d": 0.73, "In 5s": 0.04, "In 5p": 0.29}}, "structure": {"cell": {"a": 6.963, "b": 8.003, "c": 3.993}, "sites": [["Ni", "2a", 0, 0, 0], ["Ni", "4e", 0.25, 0.25, 0], ["Ni", "4h", 0.2678, 0, 0.5], ["In", "2b", 0.5, 0, 0], ["In", "4j", 0, 0.2196, 0.5]], "relaxed_in": "r²SCAN", "starting_structure": "a calculated one from the Alexandria database"}, "ground_state": {"method": "r²SCAN", "program": "our DFT code", "energy_above_hull_meV_per_atom": 105, "magnetic_order": "ferromagnetic", "kind_of_order_is_decided_in_this_method": false}, "notes_on_the_results": {"notes": ["Within 1.5 eV of the Fermi level the density of states, per eV and atom and averaged over about 0.1 eV, is highest (3.70) at −1.35 eV. It stays above half of that from −1.58 to −0.78 eV, which reaches beyond those 1.5 eV. Within 1.5 eV of the Fermi level it is lowest (0.25) at the upper end of that range.", "The remaining notes are on the crystal's structure and ground state.", "DFT often gives a metal weak moments that the real one lacks, so this one's may not be real."]}, "run_times": {"this_property": ["Our DFT code, r²SCAN single point with density of states (8 atoms, 441 k-points, 2,873-point k-mesh for the density of states, spin-polarised): 91 s on 16 vCPUs (Intel Xeon)."]}}